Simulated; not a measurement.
{"formula": "WO3", "space_group": "P-42_1m", "property": "relaxed structure and formation energy", "method": {"name": "r²SCAN", "program": "our DFT code", "known_error": "On oxides and halides in our tests, it missed measured formation enthalpies by 0.07 eV per atom and volumes by 1% on average. Its competing phases and elements may have used one too. Put on one zero, their energies agreed within 0.13 meV per atom in nine of ten, but about one magnetic run in fifty ended in another state."}, "notes": ["A learned potential took the relaxation's first steps, and DFT finished it. No distortion of lower symmetry was looked for, except any that an order of spins or orbitals brings, so the crystal may be unstable against one.", "The values with spin–orbit coupling rest on a further run, with no atom moved. All the others leave it out. In our tests on six compounds, our DFT code and VASP differed by 0.01 eV per atom on average in the coupling's effect on the formation energy.", "The hull is built from a list of measured and predicted phases of these elements, in the same method. Most of those were relaxed by a learned potential and then loosely by DFT, which in a few left the potential's cell as it was.", "In our tests the cohesive energies of 22 transition metals missed by 0.4 eV per atom on average, and a compound carries its elements' errors in proportion.", "A label such as O1 counts that element's sites, in the structure's order.", "The formation energy is relative to bcc W and O₂ molecules.", "The gap in r²SCAN is typically 20 to 30% too narrow, by our tests."], "structure": {"cell": {"a": 7.563, "c": 3.901}, "sites": [["W", "4e", 0.2309, 0.7309, 0.0599], ["O", "4e", 0.2437, 0.7437, 0.5093], ["O", "8f", 0.0057, 0.2509, 0.005]], "relaxed_in": "r²SCAN", "before_relaxation": {"source": "a calculated one from the Materials Project", "space_group": "P-42_1m", "cell": {"a": 7.589, "c": 3.886}, "sites": [["W", "4e", 0.2326, 0.7326, 0.0551], ["O", "4e", 0.2453, 0.7453, 0.511], ["O", "8f", 0.0051, 0.2508, 0.0048]]}}, "values": {"formation_energy_eV_per_atom": -2.309, "energy_above_hull_meV_per_atom": 0, "cohesive_energy_eV_per_atom": 6.43, "band_gap_eV": 1.63, "gap_is_direct": true, "least_direct_gap_eV": 1.63, "density_g_per_cm3": 6.9, "volume_Å3_per_atom": 13.95, "magnetic_order": "none", "formation_energy_with_spin_orbit_eV_per_atom": -2.294, "band_gap_with_spin_orbit_eV": 1.56, "least_direct_gap_with_spin_orbit_eV": 1.56, "dimensions_of_bonding": 3, "is_polar": false, "nearest_neighbours_Å": {"W–O": 1.76}, "neighbours": {"W": "6 O at 1.76 to 2.15 Å [WO₆ octahedron, uneven bonds, angles 80 to 100°]", "O1": "2 W at 1.76 and 2.15 Å (172° apart)", "O2": "2 W at 1.81 and 2.01 Å (180° apart)"}, "shortest_distances_of_other_pairs_Å": {"W–W": 3.82}, "lowest_mixture_of_other_formulas": [{"formula": "W25O73", "space_group": "P2/c", "share_of_atoms": 0.98, "formation_energy_eV_per_atom": -2.31, "structure_is_from": "the Materials Project"}, {"formula": "O2", "space_group": "C2/m", "share_of_atoms": 0.02, "formation_energy_eV_per_atom": -0.028, "structure_is_from": "the Materials Project"}], "energy_above_that_mixture_meV_per_atom": -44}, "measured": ["Measured on WO3 (P21/c): band gap 2.6 eV (n-type).", "Measured on WO3 (phase not stated): band gap 2.8 eV (orthorhombic).", "Measured on WO3 (P21/c): band gap 2.62 eV.", "Measured on WO3 (P21/c): cohesive energy 2439.8 kJ/mol (atomisation enthalpy at 298 K).", "Measured on WO3 (P21/c): cohesive energy 2439.8 kJ/mol, or 6.3217 eV per atom (enthalpy of atomisation at 298.15 K).", "Measured on WO3 (P21/c): cohesive energy 6.3217 eV per atom (standard enthalpy of atomisation at 298 K).", "Measured on WO3 (monoclinic, P21/c): density 7.2 g/cm³.", "Measured on WO3 (P21/c): density 7.16 g/cm³.", "Measured on WO3 (yellow, P21/c): formation enthalpy -200.8 kcal/mol (298 K).", "Measured on WO3 (yellow, P21/c): formation enthalpy -840 kJ/mol, or -2.18 eV/atom (298 K).", "Measured on WO3 (P21/c): formation enthalpy -841 kJ/mol (298 K).", "Measured on WO3 (P21/c): smallest direct gap 3.5 eV (direct optical gap, photoelectrochemical).", "Measured on WO3 (P21/c): volume 13.22 Å³/atom (diffraction).", "Measured on WO3 (P21/c): volume 13.24 Å³/atom (diffraction)."], "notes_on_the_results": {"notes": ["Through its 6 O, W shares corners with 6 W (W–O–W 172 to 180°).", "Another structure of this formula, a measured one (COD 2106293) in space group P-1, lies 4 meV per atom below the crystal, which counts as a tie, and its volume is about 4% smaller.", "The relaxed crystal is itself among the listed phases, one from the Materials Project, and the Materials Project or the COD lists a sample in its space group.", "No moments survive from a start with parallel spins.", "The band gap is direct, at Γ. The valence bands are as high at Z, to within 0.01 eV."]}, "run_times": {"relaxation_and_ground_state": ["Our DFT code, r²SCAN single point, 3 runs (16 atoms): from 5 s (24 k-points) to 15 s (54 k-points, spin-polarised) on 4 vCPUs (AMD EPYC), summing to 32 s.", "Our DFT code, r²SCAN relaxation (16 atoms, 54 k-points, 5 steps): 14 s on 4 vCPUs (AMD EPYC).", "Our DFT code, r²SCAN single point with band energies, 2 runs (16 atoms, 54 k-points): 8 s (bands at 14 k-points) and 16 s (bands at 48 k-points) on 4 vCPUs (AMD EPYC).", "Our DFT code, r²SCAN+SOC single point with band energies (16 atoms, 24 k-points, bands at 9 k-points): 9 s on 16 vCPUs (AMD EPYC).", "Together these used 7.1 vCPU-minutes."]}}